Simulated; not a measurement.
{"formula": "Sc6P2N", "space_group": "P2_1/c", "property": "relaxed structure and formation energy", "method": {"name": "r²SCAN", "program": "dft", "known_error": "On compounds other than oxides and halides in our tests, it missed measured formation enthalpies by 0.06 eV per atom and volumes by 1.6% on average. Its competing phases and elements may have used any of our builds. Put on one zero, their energies agreed within 0.13 meV per atom in nine of ten, but about one magnetic run in fifty ended in another state."}, "notes": ["A learned potential took the relaxation's first steps, and DFT finished it. No distortion of lower symmetry was looked for, except any that an order of spins or orbitals brings, so the crystal may be unstable against one.", "The hull is built from a list of measured and predicted phases of these elements, in the same method. Most of those were relaxed by a learned potential and then loosely by DFT, which in a few left the potential's cell as it was.", "In our tests the cohesive energies of 22 transition metals missed by 0.4 eV per atom on average, and a compound carries its elements' errors in proportion.", "The states at the Fermi level are averaged over about 0.1 eV.", "A label such as Sc1 counts that element's sites, in the structure's order.", "The formation energy is relative to hcp Sc (ferromagnetic in r²SCAN, unlike the real metal; the moments lower that metal by about 40 meV per Sc atom), black P (measured enthalpies usually start from red P or else from white P, which lies higher) and N₂ molecules.", "Our list of phases has no other structure of this formula, so none was compared."], "structure": {"cell": {"a": 5.765, "b": 6.746, "c": 10.011, "beta": 122.93}, "sites": [["Sc", "4e", 0.1191, 0.0302, 0.2504], ["Sc", "4e", 0.1955, 0.6949, 0.053], ["Sc", "4e", 0.3738, 0.1656, 0.0518], ["P", "4e", 0.3137, 0.1173, 0.7517], ["N", "2a", 0, 0, 0]], "relaxed_in": "r²SCAN", "before_relaxation": {"source": "a calculated one from the Alexandria database", "space_group": "P2_1/c", "cell": {"a": 5.756, "b": 6.784, "c": 10.018, "beta": 123.13}, "sites": [["Sc", "4e", 0.1237, 0.0305, 0.2516], ["Sc", "4e", 0.1968, 0.6962, 0.053], ["Sc", "4e", 0.3752, 0.1657, 0.0515], ["P", "4e", 0.3099, 0.1159, 0.7497], ["N", "2a", 0, 0, 0]]}}, "values": {"formation_energy_eV_per_atom": -1.253, "energy_above_hull_meV_per_atom": 29, "cohesive_energy_eV_per_atom": 5.22, "band_gap_eV": 0.0, "states_at_fermi_level_per_eV_per_atom": 0.68, "unenhanced_sommerfeld_coefficient_mJ_per_K2_per_mol_of_atoms": 1.6, "density_g_per_cm3": 3.51, "volume_Å3_per_atom": 18.15, "magnetic_order": "none", "dimensions_of_bonding": 3, "is_polar": false, "nearest_neighbours_Å": {"Sc–N": 2.22, "Sc–P": 2.63}, "neighbours": {"Sc1": "1 N at 2.22 Å, 3 P (1 at 2.63, 1 at 2.68 and 1 at 3.43 Å) and 12 Sc at 3.10 to 3.74 Å", "Sc2": "1 N at 2.27 Å, 3 P (2 at 2.72 and 1 at 2.91 Å) and 10 Sc at 3.00 to 3.50 Å", "Sc3": "1 N at 2.22 Å, 3 P (1 at 2.63, 1 at 2.65 and 1 at 2.85 Å) and 9 Sc at 3.00 to 3.50 Å", "P": "9 Sc (8 at 2.63 to 2.91 and 1 at 3.43 Å)", "N": "6 Sc (4 at 2.22 and 2 at 2.27 Å) [NSc₆ octahedron, angles 84 to 96°]"}, "lowest_mixture_of_other_formulas": [{"formula": "Sc3P", "space_group": "Pnma", "share_of_atoms": 0.533, "formation_energy_eV_per_atom": -0.893, "structure_is_from": "the Materials Project"}, {"formula": "Sc6N5", "space_group": "C2/m", "share_of_atoms": 0.244, "formation_energy_eV_per_atom": -2.002, "structure_is_from": "Alexandria"}, {"formula": "Sc3P2", "space_group": "Pnma", "share_of_atoms": 0.222, "formation_energy_eV_per_atom": -1.425, "structure_is_from": "the Materials Project"}], "energy_above_that_mixture_meV_per_atom": 29}, "notes_on_the_results": {"notes": ["Through its 3 P and 1 N, Sc1 shares a face with 1 Sc, edges with 4 Sc, and corners with 18 Sc (Sc–P/N–Sc 69 to 180°). Through its 3 P and 1 N, Sc2 shares edges with 7 Sc, and corners with 15 Sc (Sc–P/N–Sc 70 to 180°). Through its 3 P and 1 N, Sc3 shares a face with 1 Sc, edges with 5 Sc, and corners with 16 Sc (Sc–P/N–Sc 69 to 180°).", "No lower state came from starting with parallel or opposed spins. The relaxation ended with a net 0.48 μB in its cell of 18 atoms, which counts as only a trace, so the final run had no spin."]}, "run_times": {"relaxation_and_ground_state": ["The learned potential PET-MAD, first guess at the structure, which DFT may not use (18 atoms): 12 s on 4 vCPUs (AMD EPYC).", "r²SCAN single point (18 atoms, 36 k-points, spin-polarised): 44 s on 4 vCPUs (AMD EPYC).", "r²SCAN single point, 11 runs: from 9 s (18 atoms, 96 k-points, light settings) to 49 s (36 atoms, 48 k-points, spin-polarised, light settings) on 16 vCPUs (AMD EPYC), summing to 4.9 min.", "r²SCAN relaxation, 2 runs (18 atoms, 120 k-points, spin-polarised, 8 steps): 1.7 to 1.8 min each on 16 vCPUs (AMD EPYC).", "r²SCAN single point with band energies (18 atoms, 140 k-points, bands at 217 k-points): 30 s on 16 vCPUs (AMD EPYC).", "Together these used 2.4 vCPU-hours."]}}